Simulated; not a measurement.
{"formula": "InRh4Te8", "space_group": "F-43m", "property": "relaxed structure and formation energy", "method": {"name": "r²SCAN+rVV10", "program": "dft"}, "notes": ["A learned potential took the relaxation's first steps, and DFT finished it. No distortion of lower symmetry was looked for, except any that an order of spins or orbitals brings, so the crystal may be unstable against one.", "The values with spin–orbit coupling rest on a further run, with no atom moved. All the others leave it out.", "The hull is built from a list of measured and predicted phases of these elements, in the same method. Most of those were relaxed by a learned potential and then loosely by DFT, which in a few left the potential's cell as it was.", "In our tests the cohesive energies of 22 transition metals missed by 0.4 eV per atom on average, and a compound carries its elements' errors in proportion.", "The states at the Fermi level are averaged over about 0.1 eV.", "A label such as Te1 counts that element's sites, in the structure's order.", "The formation energy is relative to fcc In, fcc Rh and trigonal Te.", "Our list of phases has no other structure of this formula, so none was compared."], "caution": "Some of these results are doubtful; see the notes after them.", "structure": {"cell": {"a": 11.302}, "sites": [["In", "4a", 0, 0, 0], ["Rh", "16e", 0.3781, 0.3781, 0.3781], ["Te", "16e", 0.1419, 0.1419, 0.1419], ["Te", "16e", 0.6104, 0.6104, 0.6104]], "relaxed_in": "r²SCAN+rVV10", "before_relaxation": {"source": "a calculated one from the Alexandria database", "space_group": "F-43m", "cell": {"a": 11.47}, "sites": [["In", "4a", 0, 0, 0], ["Rh", "16e", 0.3782, 0.3782, 0.3782], ["Te", "16e", 0.143, 0.143, 0.143], ["Te", "16e", 0.6082, 0.6082, 0.6082]]}}, "values": {"formation_energy_eV_per_atom": -0.404, "energy_above_hull_meV_per_atom": 75, "cohesive_energy_eV_per_atom": 3.94, "band_gap_eV": 0.0, "states_at_fermi_level_per_eV_per_atom": 0.5, "unenhanced_sommerfeld_coefficient_mJ_per_K2_per_mol_of_atoms": 1.19, "density_g_per_cm3": 7.12, "volume_Å3_per_atom": 27.76, "magnetic_order": "none", "formation_energy_with_spin_orbit_eV_per_atom": -0.405, "band_gap_with_spin_orbit_eV": 0.0, "states_at_fermi_level_with_spin_orbit_per_eV_per_atom": 0.34, "dimensions_of_bonding": 3, "is_polar": false, "nearest_neighbours_Å": {"Rh–Te": 2.63, "In–Te": 2.78}, "neighbours": {"In": "4 Te at 2.78 Å [InTe₄ tetrahedron]", "Rh": "6 Te (3 at 2.63 and 3 at 2.69 Å) [RhTe₆ octahedron, angles 80 to 98°]", "Te1": "3 Rh at 2.69 Å and 1 In at 2.78 Å", "Te2": "3 Rh at 2.63 Å"}, "shortest_distances_of_other_pairs_Å": {"Rh–Rh": 3.9}, "lowest_mixture_of_other_formulas": [{"formula": "RhTe2", "space_group": "C2/m", "share_of_atoms": 0.577, "formation_energy_eV_per_atom": -0.479, "structure_is_by_analogy": true}, {"formula": "InRh3Te5", "space_group": "P2/m", "share_of_atoms": 0.346, "formation_energy_eV_per_atom": -0.489, "structure_is_by_analogy": true}, {"formula": "InTe", "space_group": "R3m", "share_of_atoms": 0.077, "formation_energy_eV_per_atom": -0.439, "structure_is_by_analogy": true}], "energy_above_that_mixture_meV_per_atom": 75}, "notes_on_the_results": {"notes": ["Through its 4 Te, In shares corners with 12 Rh. Through its 6 Te, Rh shares edges with 6 Rh, and corners with 3 In.", "The RhTe₂ in the mixture lies 24 meV per atom below a measured form, which is in space group Pa-3 (COD 4124648).", "No lower state came from starting with parallel spins. The first, coarse run had moments, which died in the relaxation.", "Spin–orbit coupling's change in the states at the Fermi level is so large that it may come from a sharp peak in the density of states, and is then unreliable."], "on_the_method": {"known_error": "On compounds with a large volume per atom in our tests, it missed measured formation enthalpies by 0.06 eV per atom and volumes by 1.7% on average. Its competing phases and elements may have used any of our builds. Put on one zero, their energies agreed within 0.13 meV per atom in nine of ten, but about one magnetic run in fifty ended in another state."}}, "run_times": {"relaxation_and_ground_state": ["The learned potential PET-MAD, first guess at the structure, which DFT may not use (13 atoms): 14 s on 4 vCPUs (AMD EPYC).", "r²SCAN+rVV10 single point, 5 runs (13 atoms): from 11 s (5×5×5 k-mesh, light settings) to 47 s (7×7×7 k-mesh) on 4 vCPUs (Intel Xeon), summing to 2.1 min.", "r²SCAN+rVV10 relaxation, 2 runs (13 atoms, 5×5×5 k-mesh, spin-polarised, 6 steps): 21 s each on 16 vCPUs (AMD EPYC).", "r²SCAN+rVV10 single point with band energies, 2 runs (13 atoms, 5×5×5 k-mesh, bands at 47 k-points): 15 s each on 16 vCPUs.", "r²SCAN+rVV10 single point with density of states (13 atoms, 4×4×4 k-mesh, 8×8×8 k-mesh for the density of states): 22 s on 16 vCPUs (Intel Xeon).", "r²SCAN+rVV10+SOC single point with density of states (13 atoms, 4×4×4 k-mesh, 8×8×8 k-mesh for the density of states): 37 s on 16 vCPUs (Intel Xeon).", "Together these used 44 vCPU-minutes."]}}